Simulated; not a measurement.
{"formula": "Ca3PdSi3", "space_group": "C2/m", "property": "electric field gradients and quadrupole couplings", "method": {"name": "r²SCAN", "program": "our DFT code", "known_error": "In our tests on 74 crystals, 83 quadrupole couplings of various elements lay typically 10% from the measured ones, and within 25% four times in five, though small ones can be far off."}, "notes": ["The gradients are for atoms at rest. Vzz is the tensor's principal value of largest size. A coupling is the size of eQVzz/h, for the isotope's tabulated quadrupole moment Q (Stone, IAEA, INDC(NDS)-0833, 2021). A site's number counts its element's sites in the structure's order.", "The gradient at Pd is what is left of large parts that cancel. In our repeats of gradients over 0.3 × 10²¹ V/m² that passed our other checks, our DFT code's and VASP's sizes differed by over a quarter at 3 of 36 sites of Pd and 12 of 55 of Pt."], "caution": "Some of these results are doubtful; see the notes after them.", "values": {"sites": {"Ca1": {"Vzz_1e21_V_per_m2": 0.78, "asymmetry": 0.39, "Vzz_axis": "at 62° to its shortest bond (to Si)", "isotope": "43Ca", "quadrupole_coupling_size_MHz": 0.774, "highest_NQR_line_MHz": 0.163}, "Ca2": {"Vzz_1e21_V_per_m2": -0.66, "asymmetry": 0.58, "Vzz_axis": "at 49° to its shortest bond (to Si)", "isotope": "43Ca", "quadrupole_coupling_size_MHz": 0.65, "highest_NQR_line_MHz": 0.134}, "Ca3": {"Vzz_1e21_V_per_m2": -0.85, "asymmetry": 0.98, "isotope": "43Ca", "quadrupole_coupling_size_MHz": 0.841, "highest_NQR_line_MHz": 0.162}, "Pd": {"Vzz_1e21_V_per_m2": 6.74, "asymmetry": 0.37, "isotope": "105Pd", "quadrupole_coupling_size_MHz": 108, "highest_NQR_line_MHz": 31.5}, "Si1": {"Vzz_1e21_V_per_m2": -2.18, "asymmetry": 0.85}, "Si2": {"Vzz_1e21_V_per_m2": 2.51, "asymmetry": 0.34}, "Si3": {"Vzz_1e21_V_per_m2": 2.73, "asymmetry": 0.42}}}, "structure": {"cell": {"a": 10.578, "b": 4.396, "c": 13.969, "beta": 111.07}, "sites": [["Ca", "4i", 0.0322, 0, 0.3779], ["Ca", "4i", 0.103, 0, 0.9222], ["Ca", "4i", 0.2473, 0, 0.2314], ["Pd", "4i", 0.2487, 0, 0.5961], ["Si", "4i", 0.3749, 0, 0.4633], ["Si", "4i", 0.3985, 0, 0.9235], ["Si", "4i", 0.4534, 0, 0.7689]], "relaxed_in": "r²SCAN", "starting_structure": "a guess, made by putting other elements into a known structure and scaling its cell"}, "ground_state": {"method": "r²SCAN", "program": "our DFT code", "energy_above_hull_meV_per_atom": 10, "magnetic_order": "none"}, "notes_on_the_results": {"notes": ["At Pd, Si1, Si2 and Si3, a coarser mesh of k-points may change the gradient by up to a quarter, or by 0.04 × 10²¹ V/m² where it is small.", "Where the asymmetry is near 1, Vzz's sign and axis say little."]}, "run_times": {"this_property": ["Our DFT code, r²SCAN single point with electric field gradients, 2 runs (14 atoms): 11 s (288 k-points) and 26 s (735 k-points) on 16 vCPUs."]}}